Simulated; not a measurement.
{"formula": "GaSn4", "space_group": "C2/m", "property": "orbital make-up of the electronic states", "method": {"name": "r²SCAN, with Löwdin's projections of the states", "program": "our DFT code", "known_error": "In our tests on 61 crystals, our DFT code and VASP agreed within 0.05 eV on a centre and 1 point on a share nine times in ten, but another choice of orbitals often changes a share by 10 to 60% of itself, and typically moves a centre by 0.1 eV, or by 0.3 for an early metal's d and 0.7 for a metal's p."}, "notes": ["Our DFT code projects the states on free atoms' orbitals, made orthogonal by Löwdin's method, and our own script averages over energy, so counts and shares are approximate.", "A shell's centre is the mean energy of the middle 80% of its filled states, over all its element's atoms, and its marks are the means around their 10% and 90% points. Its count includes its share of the bonds, so a formally empty shell has one too.", "Energies are from the Fermi level, and states are counted down to −17 eV. A shell may have gaps between its marks, so its centre is a mean and needn't be a level. Weight in a distant band can pull a mark far out, and the centre too.", "Densities of states are of both spins, and are converged to about 5%, except beside narrow peaks and in dips. Those at the Fermi level are averaged over about 0.1 eV, so beside a steep edge they take in its tail.", "The rest of the states lies in shells that aren't named, such as most elements' outer s, or in no orbital, as between the atoms.", "These states are calculated without spin–orbit coupling, which would split Sn 5p.", "The remaining notes are on the crystal's structure and ground state.", "r²SCAN puts grey tin, the reference for Sn, about 0.1 eV per atom too far below white tin, the metal (against the real difference in Mehl et al., arXiv:2010.07168). So a metal's formation energy can be about 0.1 eV too high for each Sn atom, as our fit to measured intermetallics also finds, with a wide scatter. That changes its energy above the hull only where elemental Sn is a competing phase."], "caution": "The crystal's structure or ground state is in some doubt; see the notes after the results.", "structure": {"cell": {"a": 9.032, "b": 8.463, "c": 8.233, "beta": 124.34}, "sites": [["Ga", "4g", 0, 0.1611, 0], ["Sn", "4i", 0.206, 0, 0.4293], ["Sn", "4i", 0.2965, 0, 0.8645], ["Sn", "8j", 0.0734, 0.3067, 0.7219]], "relaxed_in": "r²SCAN", "starting_structure": "a calculated one from the Alexandria database"}, "values": {"filled_shells": {"Ga 4s": {"electrons_per_atom": 1.4, "centre_eV": -5.28, "lower_mark_eV": -9.4, "upper_mark_eV": -1.2}, "Ga 4p": {"electrons_per_atom": 1.8, "centre_eV": -4.14, "lower_mark_eV": -9.3, "upper_mark_eV": -0.6}, "Sn 5s": {"electrons_per_atom": 1.6, "centre_eV": -6.6, "lower_mark_eV": -10.0, "upper_mark_eV": -2.0}, "Sn 5p": {"electrons_per_atom": 2.3, "centre_eV": -3.28, "lower_mark_eV": -8.4, "upper_mark_eV": -0.5}}, "states_at_the_fermi_level_per_eV_per_atom": 0.48, "mean_states_per_eV_per_atom_in_ranges_from_the_fermi_level": {"−1.5 to 0 eV": 0.5, "−0.3 to 0 eV": 0.52, "0 to 0.3 eV": 0.48, "0 to 1.5 eV": 0.51}, "shares_at_the_fermi_level_percent": {"Sn 5p": 68, "Sn 5s": 13, "Ga 4p": 12, "Ga 4s": 4, "the rest": 3}, "states_at_the_fermi_level_per_eV_per_atom_of_its_element": {"Ga 4s": 0.099, "Ga 4p": 0.28, "Sn 5s": 0.078, "Sn 5p": 0.41}}, "ground_state": {"method": "r²SCAN", "program": "our DFT code", "energy_above_hull_meV_per_atom": 227, "magnetic_order": "none"}, "notes_on_the_results": {"notes": ["Within 1.5 eV of the Fermi level the density of states, per eV and atom and averaged over about 0.1 eV, is highest (0.55) at +1.25 eV. Within 1.5 eV of the Fermi level it is lowest (0.46) at −0.65 eV.", "The remaining notes are on the crystal's structure and ground state.", "Started from a learned potential's guess instead, DFT relaxes the crystal into another form, with space group C2/m and 26.23 Å³ per atom, which is 17 meV per atom lower, and which the energy above the hull doesn't count."]}, "run_times": {"this_property": ["Our DFT code, r²SCAN single point with density of states (10 atoms, 7×7×7 k-mesh, 12×12×12 k-mesh for the density of states): 43 s on 16 vCPUs (AMD EPYC)."]}}